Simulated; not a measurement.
{"material": "amorphous SiO₂/largely crystalline HfO₂ with an oxide layer of 75% Y and 25% Mo", "family": "dipole layers between amorphous silica and largely crystalline hafnia", "design": {"dopant": "Y", "codopant": "Mo", "share": 25}, "added_cations_1e14_per_cm2": {"Mo": 1.81, "Y": 5.44}, "method": "Learned potentials made this structure. NEP89 quenched the two films, and PET-MAD relaxed them, and then, with every mass set to 25 u, melted the middle of the stack at 5000 K, held it at 3200 K for 4.5 ps, cooled it to 1400 K in 9 ps and then to 100 K, and relaxed it. r²SCAN at 500 eV (PAW, Γ point, dipole correction) then relaxed it for up to 12 steps, towards 0.12 eV/Å. Atoms tagged 0 stayed where the potentials put them, and those tagged 2 moved as one body. The undoped stacks' and crystalline oxides' values were calculated beforehand in the DFT code, with the same PAW files. A threshold shift is the vacuum step of a blank, which is the same stack with a layer of HfO₂, less this stack's.", "check_against_measurements": "This method missed its check: for six elements, differences between mean shifts were 0.32 V off, where 0.25 was allowed and predicting no change gives 0.44. That supports a large change's direction, and not its size. The other quantities are unchecked. No measured shift was compared for Mo. Measured with Y alone, in other stacks: −0.14 V for 0.1 nm of its oxide, and −0.22 V for 0.7 nm (Zheng et al., IEEE Transactions on Electron Devices, 2022).", "limits": "There is no silicon channel, gate metal or fixed charge, and the layer was put at the interface by hand. The potentials have no explicit long-range electrostatics. PET-MAD's energies favour large dipoles more than r²SCAN's do, so it probably exaggerates differences between layers. The slab's free faces can set its gap. The melt's height is fixed by an assumed volume for each oxide, which the added thickness mostly repeats.", "note": "This is one small glass. Its step scatters from glass to glass by 0.6 to 1.2 V, depending on the layer, so only the mean of many is a prediction. A state's shares are as the DFT code divides it among the atoms, and another division would give other shares.", "zero_of_the_shifts": "The blank only adds HfO₂ to HfO₂, which should shift nothing, yet its vacuum step lies 0.26 ± 0.05 V from that of the stack with no layer, for an unknown cause. So the zero of these shifts is unsure by about that much, and those from the blank were mostly more negative than the measured ones.", "threshold_shift_of_all_cells_V": {"mean": -0.419, "standard_error": 0.08, "cells": 128, "mean_from_the_stack_with_no_layer": -0.154}, "r2SCAN": {"vacuum_step_hafnia_less_silica_eV": -1.159, "slab_gap_eV": 2.734, "highest_filled_state_shares": {"O": 0.96, "Si": 0.0, "Hf": 0.04, "Y": 0.0, "Mo": 0.0}, "lowest_empty_state_shares": {"O": 0.4, "Si": 0.0, "Hf": 0.02, "Y": 0.02, "Mo": 0.56}, "threshold_shift_V": -0.53, "largest_force_left_eV_per_angstrom": 0.092, "dopants": {"Mo": {"effective_coordination_number": 3.93, "oxygen_bond_angstrom": 1.784, "share_of_its_oxygens_on_Si": 0.11, "share_of_its_oxygens_on_Hf": 0.33}, "Y": {"effective_coordination_number": 5.27, "oxygen_bond_angstrom": 2.259, "share_of_its_oxygens_on_Si": 0.5, "share_of_its_oxygens_on_Hf": 0.38}}, "Si_O_Si_bridges": 42, "oxygens_on_one_Si": 12, "O_O_bonds": 0}, "structure_from_the_learned_potentials": {"cell_angstrom": [10.5, 10.5, 30.0], "elements": "O O O O O O O O O Si O O Si Si O Si Si Si O O O O O O O Si O O O O O Si O O O O O O O O O O Si Si Si O Si O O O Si O O O Si Si O O Si Si Si O Si O Si Si O O Si O Si Si O Hf O O O O O O O Hf Hf O O O Hf Hf O Hf O O O Hf Hf O Hf O O O Hf O O O O O O Hf O O O O Hf O O Hf O Hf Hf O O O O Hf O Hf O O O O O Hf O Hf Hf O Hf Hf O Hf O Hf O O Y O O Y O Y O O O Y O O O O O O O Y O Y Mo O Mo", "tags": "10010001001010111010110111011000110111100011001000000010111011111011000022212112122111212112221111111212121121222111112212211211122222122122212211111111111111111111111", "positions_angstrom": [[2.023, 2.355, 10.497], [7.977, 2.748, 7.064], [0.426, 9.484, 7.647], [2.531, 9.276, 12.415], [2.584, 2.646, 5.937], [4.185, 0.449, 6.398], [9.515, 9.741, 5.46], [1.688, 5.491, 10.117], [2.039, 4.202, 7.963], [7.746, 1.691, 8.26], [10.301, 9.4, 12.258], [6.371, 1.012, 7.803], [2.345, 0.995, 9.663], [0.568, 9.525, 6.02], [7.033, 3.644, 18.743], [5.34, 5.159, 9.878], [1.402, 6.477, 11.356], [9.56, 9.828, 8.434], [6.233, 2.114, 12.19], [1.297, 8.131, 5.523], [8.487, 6.214, 10.322], [3.824, 0.448, 9.938], [8.597, 4.931, 5.823], [7.803, 8.332, 11.879], [7.561, 2.1, 9.828], [2.008, 2.44, 12.112], [0.085, 3.268, 6.435], [7.668, 5.956, 12.908], [5.968, 6.338, 10.911], [8.351, 9.051, 7.679], [9.152, 0.88, 8.264], [5.559, 10.349, 7.056], [3.605, 2.31, 12.539], [1.216, 7.924, 10.647], [2.138, 6.81, 7.699], [1.274, 10.438, 10.256], [9.298, 9.386, 9.948], [8.734, 3.122, 11.998], [0.169, 6.125, 12.25], [9.245, 4.48, 8.407], [2.243, 1.184, 8.089], [7.773, 6.522, 7.774], [7.495, 6.709, 11.5], [3.632, 8.088, 12.06], [9.147, 3.828, 6.899], [1.614, 5.299, 5.64], [4.951, 3.176, 12.191], [8.038, 7.598, 5.437], [1.598, 0.23, 5.687], [6.657, 4.666, 9.034], [1.607, 3.85, 6.445], [4.051, 5.562, 8.957], [10.165, 6.702, 6.803], [6.602, 9.758, 5.916], [7.755, 2.038, 11.43], [1.216, 6.734, 6.364], [1.448, 3.755, 12.839], [5.997, 10.027, 10.802], [4.802, 9.644, 9.841], [2.69, 1.112, 6.52], [5.416, 1.806, 15.761], [4.923, 8.164, 13.066], [8.894, 9.512, 11.479], [4.034, 8.349, 10.5], [1.208, 9.333, 11.433], [8.066, 5.465, 8.954], [4.865, 3.871, 10.74], [8.178, 0.443, 11.947], [8.619, 6.443, 6.401], [5.19, 9.317, 8.288], [2.451, 5.576, 8.711], [8.099, 9.102, 6.067], [5.587, 3.928, 22.745], [4.118, 7.429, 24.133], [2.822, 2.182, 24.508], [4.119, 3.658, 18.357], [5.264, 9.178, 24.558], [7.573, 7.369, 18.984], [0.235, 7.746, 19.724], [8.117, 3.93, 22.555], [2.859, 6.637, 12.23], [6.704, 5.678, 23.036], [1.453, 2.182, 23.033], [2.196, 0.691, 18.718], [9.261, 5.615, 20.431], [2.126, 9.22, 20.868], [1.454, 9.18, 23.03], [0.458, 5.343, 16.974], [0.015, 2.178, 24.559], [3.112, 0.476, 20.497], [9.993, 1.517, 17.46], [2.823, 9.183, 24.505], [2.821, 5.685, 24.507], [4.117, 0.428, 24.135], [8.089, 4.065, 20.456], [0.486, 5.36, 15.062], [2.649, 3.917, 20.279], [4.364, 8.301, 19.208], [1.592, 2.045, 20.945], [7.212, 5.845, 15.712], [3.765, 5.495, 17.48], [2.868, 7.43, 22.548], [4.976, 0.338, 19.782], [5.262, 5.678, 24.558], [9.193, 2.468, 19.938], [8.072, 5.681, 24.512], [4.186, 2.826, 15.448], [5.522, 2.294, 19.221], [0.337, 3.931, 22.746], [4.056, 2.475, 20.588], [0.338, 7.431, 22.745], [0.016, 9.18, 24.558], [9.368, 7.43, 24.138], [9.791, 10.386, 19.987], [6.966, 8.489, 16.518], [5.581, 6.806, 19.753], [4.118, 5.968, 15.532], [8.015, 0.481, 20.423], [4.116, 3.928, 24.136], [8.118, 0.43, 22.554], [7.245, 9.134, 20.819], [8.074, 2.182, 24.513], [8.119, 7.429, 22.554], [8.329, 2.601, 17.431], [6.631, 5.566, 20.948], [6.705, 2.18, 23.038], [5.741, 6.206, 17.849], [6.878, 2.454, 16.062], [2.045, 6.502, 18.001], [2.867, 0.431, 22.549], [5.589, 0.43, 22.746], [9.37, 0.429, 24.137], [0.339, 0.43, 22.742], [1.453, 5.682, 23.032], [2.16, 7.35, 19.979], [5.264, 2.179, 24.563], [6.705, 9.18, 23.035], [0.334, 1.481, 19.251], [5.591, 7.429, 22.745], [9.367, 3.93, 24.14], [8.073, 9.183, 24.511], [8.989, 7.53, 20.491], [2.865, 3.93, 22.551], [0.015, 5.68, 24.56], [5.732, 6.206, 14.076], [9.698, 2.656, 14.662], [4.942, 4.382, 13.273], [2.728, 2.252, 17.184], [9.364, 4.272, 17.345], [2.85, 4.453, 14.454], [1.391, 3.393, 18.8], [6.813, 2.222, 20.93], [4.867, 1.21, 17.277], [6.111, 10.168, 12.896], [3.864, 5.754, 19.772], [1.087, 1.218, 12.737], [9.816, 10.365, 14.783], [1.645, 1.39, 15.48], [7.219, 0.893, 18.56], [1.628, 5.631, 20.926], [5.544, 0.549, 14.762], [5.659, 9.775, 18.081], [2.271, 4.343, 16.552], [9.701, 4.623, 13.326], [7.596, 6.939, 17.049], [9.358, 6.937, 17.008], [0.227, 1.247, 14.441]]}, "structure_after_r2SCAN": {"cell_angstrom": [10.5, 10.5, 30.0], "elements": "O O O O O O O O O Si O O Si Si O Si Si Si O O O O O O O Si O O O O O Si O O O O O O O O O O Si Si Si O Si O O O Si O O O Si Si O O Si Si Si O Si O Si Si O O Si O Si Si O Hf O O O O O O O Hf Hf O O O Hf Hf O Hf O O O Hf Hf O Hf O O O Hf O O O O O O Hf O O O O Hf O O Hf O Hf Hf O O O O Hf O Hf O O O O O Hf O Hf Hf O Hf Hf O Hf O Hf O O Y O O Y O Y O O O Y O O O O O O O Y O Y Mo O Mo", "tags": "10010001001010111010110111011000110111100011001000000010111011111011000022212112122111212112221111111212121121222111112212211211122222122122212211111111111111111111111", "positions_angstrom": [[2.051, 2.348, 10.478], [7.977, 2.748, 7.064], [0.426, 9.484, 7.647], [2.548, 9.244, 12.404], [2.584, 2.646, 5.937], [4.185, 0.449, 6.398], [9.515, 9.741, 5.46], [1.675, 5.482, 10.107], [2.039, 4.202, 7.963], [7.746, 1.691, 8.26], [10.321, 9.39, 12.252], [6.371, 1.012, 7.803], [2.362, 0.98, 9.658], [0.568, 9.525, 6.02], [7.123, 3.392, 18.818], [5.34, 5.157, 9.878], [1.402, 6.457, 11.357], [9.56, 9.828, 8.434], [6.245, 2.079, 12.174], [1.297, 8.131, 5.523], [8.488, 6.205, 10.324], [3.838, 0.436, 9.938], [8.597, 4.931, 5.823], [7.825, 8.317, 11.883], [7.574, 2.103, 9.83], [2.023, 2.429, 12.087], [0.085, 3.268, 6.435], [7.662, 5.94, 12.911], [5.971, 6.333, 10.907], [8.351, 9.051, 7.679], [9.152, 0.88, 8.264], [5.559, 10.349, 7.056], [3.614, 2.31, 12.56], [1.207, 7.904, 10.646], [2.138, 6.81, 7.699], [1.291, 10.421, 10.248], [9.309, 9.361, 9.94], [8.739, 3.09, 12.034], [0.164, 6.102, 12.25], [9.245, 4.48, 8.407], [2.243, 1.184, 8.089], [7.773, 6.522, 7.774], [7.496, 6.694, 11.506], [3.646, 8.049, 12.052], [9.147, 3.828, 6.899], [1.614, 5.299, 5.64], [4.98, 3.149, 12.182], [8.038, 7.598, 5.437], [1.598, 0.23, 5.687], [6.657, 4.666, 9.034], [1.607, 3.85, 6.445], [4.051, 5.562, 8.957], [10.165, 6.702, 6.803], [6.602, 9.758, 5.916], [7.769, 2.015, 11.433], [1.216, 6.734, 6.364], [1.478, 3.744, 12.815], [6.003, 9.999, 10.804], [4.808, 9.628, 9.842], [2.69, 1.112, 6.52], [5.585, 1.641, 15.834], [4.934, 8.11, 13.065], [8.918, 9.494, 11.47], [4.043, 8.331, 10.493], [1.228, 9.313, 11.425], [8.066, 5.465, 8.954], [4.874, 3.863, 10.743], [8.198, 0.421, 11.924], [8.619, 6.443, 6.401], [5.19, 9.317, 8.288], [2.451, 5.576, 8.711], [8.099, 9.102, 6.067], [5.749, 3.632, 22.801], [4.28, 7.132, 24.188], [2.984, 1.885, 24.563], [4.218, 3.374, 18.418], [5.426, 8.882, 24.614], [7.696, 7.012, 18.97], [0.316, 7.448, 19.765], [8.279, 3.633, 22.611], [2.862, 6.613, 12.199], [6.866, 5.382, 23.092], [1.615, 1.885, 23.088], [2.357, 0.426, 18.748], [9.386, 5.31, 20.525], [2.295, 8.913, 20.889], [1.616, 8.884, 23.086], [0.545, 5.202, 16.968], [0.177, 1.882, 24.615], [3.25, 0.189, 20.539], [10.197, 1.293, 17.461], [2.985, 8.886, 24.561], [2.983, 5.388, 24.562], [4.279, 0.132, 24.191], [8.194, 3.777, 20.52], [0.596, 5.23, 15.071], [2.812, 3.627, 20.324], [4.606, 8.012, 19.164], [1.737, 1.744, 20.996], [7.312, 5.56, 15.657], [3.842, 5.213, 17.498], [3.029, 7.134, 22.604], [5.107, 0.051, 19.807], [5.424, 5.381, 24.614], [9.297, 2.24, 19.805], [8.234, 5.385, 24.567], [4.374, 2.691, 15.549], [5.643, 2.011, 19.255], [0.499, 3.634, 22.802], [4.216, 2.182, 20.657], [0.5, 7.134, 22.801], [0.178, 8.884, 24.614], [9.53, 7.133, 24.194], [9.969, 10.165, 20.051], [6.943, 8.151, 16.503], [5.715, 6.47, 19.717], [4.153, 5.772, 15.566], [8.17, 0.196, 20.463], [4.278, 3.631, 24.192], [8.28, 0.133, 22.609], [7.455, 8.836, 20.83], [8.236, 1.885, 24.568], [8.281, 7.132, 22.609], [8.518, 2.362, 17.56], [6.761, 5.299, 20.995], [6.867, 1.884, 23.094], [5.859, 5.833, 17.824], [7.056, 2.229, 16.187], [2.149, 6.28, 18.018], [3.029, 0.134, 22.605], [5.751, 0.134, 22.801], [9.532, 0.132, 24.192], [0.501, 0.133, 22.797], [1.614, 5.385, 23.088], [2.231, 7.049, 20.01], [5.426, 1.882, 24.618], [6.867, 8.883, 23.091], [0.497, 1.223, 19.276], [5.753, 7.132, 22.8], [9.529, 3.633, 24.195], [8.235, 8.886, 24.566], [9.064, 7.208, 20.529], [3.027, 3.634, 22.607], [0.176, 5.384, 24.616], [5.758, 6.144, 14.133], [9.836, 2.6, 14.668], [4.994, 4.325, 13.292], [2.843, 1.993, 17.207], [9.501, 4.074, 17.39], [2.94, 4.211, 14.496], [1.561, 3.101, 18.866], [6.981, 1.926, 20.983], [5.007, 0.977, 17.306], [6.163, 10.074, 12.894], [3.956, 5.488, 19.762], [1.117, 1.194, 12.698], [9.896, 10.306, 14.785], [1.8, 1.298, 15.398], [7.365, 0.612, 18.605], [1.767, 5.333, 20.974], [5.694, 0.437, 14.77], [5.809, 9.517, 18.079], [2.333, 4.095, 16.59], [9.749, 4.581, 13.348], [7.662, 6.625, 17.027], [9.423, 6.732, 16.964], [0.322, 1.175, 14.431]]}, "run_times": ["melt and quench of 2 cells with the learned potential PET-MAD, 64 runs (167 atoms): 3,238 to 5,527 s each on 4 vCPUs (AMD EPYC, Intel Xeon).", "r²SCAN relaxation, 128 runs (167 atoms): 131 to 953 s each on 16 vCPUs (AMD EPYC, Intel Xeon).", "HSE06 single point, 4 runs (167 atoms): 482 to 805 s each on 16 vCPUs (AMD EPYC, Intel Xeon)."]}